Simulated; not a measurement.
{"formula": "Nd3FeGaSe7", "space_group": "P6_3", "property": "electric field gradients and quadrupole couplings", "method": {"name": "r²SCAN", "program": "our DFT code", "known_error": "In our tests on 74 crystals, none a known magnet or with a U, 83 quadrupole couplings lay typically 10% from the measured ones, but small ones can be far off, and in four salts with nearly degenerate d orbitals Fe's Mössbauer splittings were mostly 1.6 to 3 times too large."}, "notes": ["The gradients are for atoms at rest. Vzz is the tensor's principal value of largest size. A coupling is the size of eQVzz/h, for the isotope's tabulated quadrupole moment Q (Stone, IAEA, INDC(NDS)-0833, 2021). A site's number counts its element's sites in the structure's order.", "Any hyperfine field from the 4f moments of Nd is left out.", "The remaining notes are on the crystal's structure and ground state.", "Nd is calculated as trivalent, with its 4f electrons held in the core, so their moment and levels are left out. Its PAW file is pslibrary's, regenerated with an added f projector that was set by agreement with VASP.", "r²SCAN can choose the wrong magnetic order, or give one to a crystal that really has none."], "caution": "The crystal's structure or ground state is in some doubt; see the notes after the results.", "values": {"sites": {"Nd": {"Vzz_1e21_V_per_m2": null}, "Fe": {"Vzz_1e21_V_per_m2": 15.7, "asymmetry": 0.09}, "Ga": {"Vzz_1e21_V_per_m2": 0.62, "asymmetry": 0.16, "Vzz_axis": "along c (towards a neighbouring Se)", "isotope": "69Ga", "quadrupole_coupling_size_MHz": 2.55, "highest_NQR_line_MHz": 1.28}, "Se1": {"Vzz_1e21_V_per_m2": 17.3, "asymmetry": 0.01}, "Se2": {"Vzz_1e21_V_per_m2": 15.5, "asymmetry": 0.13}, "Se3": {"Vzz_1e21_V_per_m2": -7.75, "asymmetry": 0.44}}}, "structure": {"cell": {"a": 10.313, "c": 6.507}, "sites": [["Nd", "6c", 0.158, 0.3762, 0], ["Fe", "2a", 0, 0, 0.319], ["Ga", "2b", "1/3", "2/3", 0.4186], ["Se", "2b", "1/3", "2/3", 0.7847], ["Se", "6c", 0.088, 0.5654, 0.2718], ["Se", "6c", 0.1019, 0.2365, 0.5787]], "relaxed_in": "r²SCAN", "starting_structure": "a measured one from the Crystallography Open Database"}, "ground_state": {"method": "r²SCAN", "program": "our DFT code", "energy_above_hull_meV_per_atom": 4, "magnetic_order_without_4f_moments": "antiferromagnetic", "kind_of_order_is_decided_in_this_method": false}, "notes_on_the_results": {"notes": ["In 10²¹ V/m², Vzz comes out as −9.58 (asymmetry 0.35) at Nd. That isn't given as a value, since the 4f electrons are frozen as a round shell, which leaves out their own gradient.", "By Löwdin's projections, Ga's p orbital along the axis of Vzz holds 0.60 electrons, and the two across it 0.59 each on average. These counts move charge from anions to cations, so they compare only between sites with like neighbours, and to about 0.03 electron. In our tests an imbalance of under 0.2 electron followed the gradient poorly.", "The gradients are those of the magnetic state, whose order, uneven filling of the orbitals or slight distortion can give a site a gradient or an asymmetry that the structure's symmetry forbids. Where it makes a site's atoms differ, the largest is given. Vzz runs from −9.58 to −8.73 at Nd and from −7.75 to −5.29 at Se3. An NQR line leaves out the hyperfine field of that order, which would split it.", "The remaining notes are on the crystal's structure and ground state.", "The magnetic order is undecided, since the states that were compared may fill their orbitals differently.", "A distortion to a lower symmetry strains the crystal by up to 0.5% and shifts atoms by up to 0.04 Å, which is averaged out in the structure that is given.", "Without a U, the gap in r²SCAN of a compound with moments on an open d shell can be several times too narrow."]}, "run_times": {"this_property": ["Our DFT code, r²SCAN single point with electric field gradients (48 atoms, 36 k-points, spin-polarised): 11 min on 16 vCPUs (AMD EPYC).", "Our DFT code, r²SCAN single point (48 atoms, 36 k-points, spin-polarised): 16 min on 16 vCPUs (AMD EPYC).", "Together these used 7.3 vCPU-hours."]}}